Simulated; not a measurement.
{"formula": "ZrMnSb2", "space_group": "P-3m1", "property": "Bader charges", "method": {"name": "r²SCAN, with Bader's analysis of the density", "program": "our DFT code", "known_error": "In our tests on over 100 crystals, our DFT code's and VASP's mean charges of an element differed by 0.01 e in the median, and by about 0.3 e at most, in perchlorates, where our DFT code's match a calculation with all the electrons."}, "notes": ["A Bader charge is not an oxidation state: in a salt it's usually smaller, and in an alloy it also counts how the atoms share the space.", "Our own script averages the atoms' charges, and gives any maximum of the density on a bond between two like atoms of a non-metal or metalloid to those atoms.", "Electrons between the atoms, as in an electride, count as an atom's unless the density has a maximum there.", "The values leave out spin–orbit coupling.", "The remaining notes are on the crystal's structure and ground state.", "r²SCAN can give a metal moments that are too large, or that the real one lacks, and can choose the wrong order."], "values": {"mean_charges_e": {"Zr": 1.47, "Mn": 0.7, "Sb": -1.08}, "mean_basin_volumes_Å3": {"Zr": 16.3, "Mn": 13.7, "Sb": 32.1}}, "structure": {"cell": {"a": 4.062, "c": 6.592}, "sites": [["Zr", "1a", 0, 0, 0], ["Mn", "1b", 0, 0, 0.5], ["Sb", "2d", "1/3", "2/3", 0.269]], "relaxed_in": "r²SCAN", "starting_structure": "a calculated one from the Alexandria database"}, "ground_state": {"method": "r²SCAN", "program": "our DFT code", "energy_above_hull_meV_per_atom": 0, "magnetic_order": "ferromagnetic"}, "run_times": {"this_property": ["Our DFT code, r²SCAN single point with Bader charges (4 atoms, 3,072 k-points, spin-polarised): 19 s on 16 vCPUs (AMD EPYC)."]}}